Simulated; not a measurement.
{"conductor": "Nb (bcc)", "space_group": "Im-3m (229)", "shape": "a free-standing wire along [100]", "atoms_in_the_bare_cut's_repeat": "Nb25", "nominal_diameter_nm_at_r²SCAN's_lattice": 1.32, "series": ["The wires of Nb (bcc) along [100]", "Conductors' bare wires of about 1.25 nm in diameter"], "about": "The ballistic conductance counts the channels that are open along the current, with the atoms at rest. It's the most that this perfect periodic structure could pass, with ideal contacts, and isn't a resistivity: a real line conducts far less once it's longer than a mean free path, and roughness can scatter its surface's states most.", "method": "Plane-wave PAW DFT in VASP, in r²SCAN, PBEsol, RPBE and PBEsol+SOC, at 450 eV, with the datasets Nb_pv, about 11 Å of vacuum and no dipole correction. The structure is r²SCAN's, and in PBEsol and RPBE it's scaled evenly to that method's own bulk volume, without being relaxed again. PBEsol+SOC adds spin–orbit coupling to PBEsol's converged potential, without further self-consistency. The self-consistent run, which gives the work function, has a Gaussian smearing of 0.06 eV, and k-points that span 60 Å or more. In its fixed potential we took the bands and their slopes at 57 k-points in r²SCAN, on a mesh that is 3 times as fine near the Fermi level. Our own script then continued each level linearly across its cell of that mesh, found the chemical potential at 300 K, and averaged the number of open channels over the electrons' energies. The bulk's values are calculated likewise, along the same direction. The nominal diameter and cross-section are those of a cylinder that holds the conductor's atoms at the bulk's mean volume for an atom. The excess energy is at 0 K, over as much of the bulk crystal as its atoms make. 1 fΩ m² is 10⁻¹⁵ Ω m², and one quantum is 77.5 µS.", "structure_found_by": "Of the round cuts of about this diameter through the crystal, we took the one that breaks the fewest bonds for its girth, by a count of bonds and not by DFT. It keeps r²SCAN's bulk lattice along its axis, in the shortest repeat. PBEsol relaxed all its atoms, both as cut and from a shaken start with no symmetry. The shaken one ended no lower, to within 8 meV, so r²SCAN then relaxed the other. Longer repeats and other packings weren't searched, so it needn't be the lowest form, and a real wire might reconstruct or break up. r²SCAN's relaxation has 0.1 eV of smearing, and k-points that span 40 Å or more. With those it also tried a start with parallel moments and one with mixed signs. The cell is 0.048 eV lower with moments, so it was relaxed again with them, and the other methods start from those. Each method's final run also started from larger moments, whose state is taken, with no further relaxation, if it's over 3 meV lower. r²SCAN was also searched again with its final run's settings, from parallel and mixed moments, and the lowest settled state is taken if it's over 3 meV lower, in that method alone and with no further relaxation. Another magnetic order may be lower still.", "tests": "Our sums gave free electrons' exact conductance within 1% in one, two and three dimensions, but they can miscount at a node or a small gap, usually upwards, unless the mesh there is very fine. Several metals' bulk conductances are within about 1% of those that a second code, our DFT code, gave by another method, and CoSi's and CuAl2's within 3%. A finer mesh moved most tested bulks' by at most about 1%. In six wires, of Cu, Ru, Mo, NiAl, CoSi and NbAs, a cutoff of 600 eV, 5 Å more vacuum or denser k-points in the self-consistent run moved r²SCAN's conductance by at most 1.3%, its excess energy by 0.2% and its work function by 0.09 eV (2%). Two other settings matter more. ", "lab_check": "The conductance hasn't been checked against measurements. The work functions missed our check, on 24 clean faces of ten elements, in films of 1.5 nm or more, against Derry, Kern and Worth's recommended values (as arXiv:1902.07811 quotes them). On average r²SCAN's were 0.28 eV (5.9%) off, PBEsol's 0.20 eV (4.2%) and RPBE's 0.41 eV (8.7%), mostly too low, where our mark was 5%. Their changes between faces were 38 to 43% off, against a mark of 35%, though about 89% had the right sign.", "doubts": ["Some of these results are doubtful; see the notes after them."], "results": {"r²SCAN": {"ballistic_conductance_along": {"[100]": {"in_quanta_of_2e2_over_h": 25.3, "per_area_of_the_cross_section_per_fOhm_m2": 1.42, "the_bulk's_per_fOhm_m2": 1.91, "over_the_bulk's": 0.745, "quanta_with_the_chemical_potential_shifted_by_eV": {"-0.2": 25.5, "-0.1": 27.1, "+0.1": 23.3, "+0.2": 20.3}, "percent_in_the_up_spin": 50, "conductivity_over_the_bulk's_if_all_states_had_one_lifetime": 0.624}}, "density_of_states_at_the_chemical_potential_per_eV_and_atom_of_the_conductor": 1.2, "the_bulk's_density_of_states": 1.43, "work_function_eV": 3.98, "excess_energy_eV_per_atom": 0.815, "excess_energy_per_nominal_surface_J_m2": 2.36, "moments_in_the_atoms'_spheres_muB": {"least": 0.01, "most": 0.29, "sum": 2.23}}, "PBEsol": {"lengths_scaled_by": 0.9894, "ballistic_conductance_along": {"[100]": {"in_quanta_of_2e2_over_h": 31.6, "per_area_of_the_cross_section_per_fOhm_m2": 1.82, "the_bulk's_per_fOhm_m2": 1.98, "over_the_bulk's": 0.919, "quanta_with_the_chemical_potential_shifted_by_eV": {"-0.2": 23.7, "-0.1": 27.9, "+0.1": 26.3, "+0.2": 24.1}, "conductivity_over_the_bulk's_if_all_states_had_one_lifetime": 0.689}}, "density_of_states_at_the_chemical_potential_per_eV_and_atom_of_the_conductor": 1.62, "the_bulk's_density_of_states": 1.44, "work_function_eV": 4.04, "excess_energy_eV_per_atom": 0.845, "excess_energy_per_nominal_surface_J_m2": 2.5, "moments_in_the_atoms'_spheres_muB": "none"}, "RPBE": {"lengths_scaled_by": 1.0061, "ballistic_conductance_along": {"[100]": {"in_quanta_of_2e2_over_h": 31.3, "per_area_of_the_cross_section_per_fOhm_m2": 1.74, "the_bulk's_per_fOhm_m2": 1.89, "over_the_bulk's": 0.918, "quanta_with_the_chemical_potential_shifted_by_eV": {"-0.2": 23.5, "-0.1": 26.6, "+0.1": 25.5, "+0.2": 21.7}, "conductivity_over_the_bulk's_if_all_states_had_one_lifetime": 0.688}}, "density_of_states_at_the_chemical_potential_per_eV_and_atom_of_the_conductor": 1.72, "the_bulk's_density_of_states": 1.55, "work_function_eV": 3.82, "excess_energy_eV_per_atom": 0.722, "excess_energy_per_nominal_surface_J_m2": 2.07, "moments_in_the_atoms'_spheres_muB": "none"}, "PBEsol+SOC": {"lengths_scaled_by": 0.9894, "ballistic_conductance_along": {"[100]": {"in_quanta_of_2e2_over_h": 30.7, "per_area_of_the_cross_section_per_fOhm_m2": 1.76, "the_bulk's_per_fOhm_m2": 1.97, "over_the_bulk's": 0.892, "quanta_with_the_chemical_potential_shifted_by_eV": {"-0.2": 23.1, "-0.1": 27.6, "+0.1": 25.1, "+0.2": 22.8}, "conductivity_over_the_bulk's_if_all_states_had_one_lifetime": 0.638}}, "density_of_states_at_the_chemical_potential_per_eV_and_atom_of_the_conductor": 1.62, "the_bulk's_density_of_states": 1.45}}, "agreement_on_the_conductance_per_area": {"[100]": {"range_across_methods_as_percent_of_their_mean": 23, "it_is": "below the bulk's in every method"}}, "inside_the_wire": {"about": "In r²SCAN. The shares of the conductance along [100] weigh each state by its projections on the atoms' spheres, which favour d orbitals.", "a_bond_joins_atoms_of_the_ideal_cut_within_A": 3.45, "percent_of_the_bulk's_bonds_lost": 22, "mean_change_in_a_bond's_length_percent": -1.9, "widest_distance_across_between_nuclei_A": 12.6, "percent_of_atoms_that_lost_a_bond": 64, "percent_of_the_conductance_on_those": 73}, "structure_in_r²SCAN": {"repeat_A": [[3.3199, 0.0, 0.0]], "currents'_directions": {"[100]": [1.0, 0.0, 0.0]}, "atoms_A": [["Nb", 0.0, 6.075, 10.522], ["Nb", 1.66, 8.429, 10.522], ["Nb", 1.66, 6.075, 12.877], ["Nb", 1.66, 6.075, 8.168], ["Nb", 1.66, 3.721, 10.522], ["Nb", 0.0, 8.363, 12.811], ["Nb", 0.0, 8.363, 8.233], ["Nb", 0.0, 3.787, 12.811], ["Nb", 0.0, 3.787, 8.233], ["Nb", 0.0, 10.686, 10.522], ["Nb", 0.0, 6.075, 15.136], ["Nb", 0.0, 6.075, 5.909], ["Nb", 0.0, 1.464, 10.522], ["Nb", 1.66, 10.674, 12.846], ["Nb", 1.66, 10.674, 8.199], ["Nb", 1.66, 8.398, 15.123], ["Nb", 1.66, 8.398, 5.922], ["Nb", 1.66, 3.752, 15.123], ["Nb", 1.66, 3.752, 5.922], ["Nb", 1.66, 1.476, 12.845], ["Nb", 1.66, 1.476, 8.199], ["Nb", 0.0, 10.512, 14.96], ["Nb", 0.0, 10.512, 6.084], ["Nb", 0.0, 1.638, 14.96], ["Nb", 0.0, 1.638, 6.085]], "their_moments_muB": [0.0, 0.02, 0.02, 0.02, 0.02, 0.01, 0.01, 0.01, 0.01, 0.18, 0.17, 0.17, 0.18, 0.0, 0.0, 0.0, 0.0, 0.0, 0.0, 0.0, 0.0, 0.26, 0.26, 0.26, 0.26]}, "notes_on_the_results": {"doubts": ["It has moments in r²SCAN, unlike the bulk in these runs. r²SCAN tends to overestimate a metal's moments, so they may be too large or spurious.", "The methods differ by over half on the largest moment, which is part of their spread."]}, "run_times": ["r²SCAN relaxation of a bulk crystal, in VASP, 2 runs (1 atoms): 17 to 34 s each on 16 vCPUs (AMD EPYC).", "r²SCAN bands of a bulk crystal, in VASP (1 atoms): 292 s on 16 vCPUs (Intel Xeon).", "PBEsol relaxation of a bulk crystal, in VASP, 2 runs (1 atoms): 4 to 11 s each on 16 vCPUs (AMD EPYC).", "PBEsol bands of a bulk crystal, in VASP (1 atoms): 96 s on 16 vCPUs (AMD EPYC).", "RPBE relaxation of a bulk crystal, in VASP, 2 runs (1 atoms): 6 to 15 s each on 16 vCPUs (AMD EPYC, Intel Xeon).", "RPBE bands of a bulk crystal, in VASP (1 atoms): 129 s on 16 vCPUs (AMD EPYC).", "PBEsol bands with spin–orbit coupling of a bulk crystal, in VASP (1 atoms): 426 s on 16 vCPUs (AMD EPYC).", "PBEsol relaxation of a wire, in VASP, 2 runs (25 atoms): 775 to 1,257 s each on 32 vCPUs (AMD EPYC, Intel Xeon).", "r²SCAN relaxation of a wire, in VASP, 2 runs (25 atoms): 1,876 to 1,912 s each on 32 vCPUs (AMD EPYC).", "r²SCAN single point of a wire, in VASP, 5 runs (25 atoms): 1,857 to 6,883 s each on 32 vCPUs (AMD EPYC, Intel Xeon).", "r²SCAN bands of a wire, in VASP (25 atoms): 7,201 s on 32 vCPUs (Intel Xeon).", "r²SCAN single point of a bulk crystal, in VASP (1 atoms): 33 s on 16 vCPUs (Intel Xeon).", "PBEsol bands of a wire, in VASP (25 atoms): 4,013 s on 32 vCPUs (Intel Xeon).", "PBEsol single point of a wire, in VASP (25 atoms): 1,039 s on 32 vCPUs (AMD EPYC).", "PBEsol single point of a bulk crystal, in VASP (1 atoms): 13 s on 16 vCPUs (Intel Xeon).", "RPBE bands of a wire, in VASP (25 atoms): 5,950 s on 32 vCPUs (Intel Xeon).", "RPBE single point of a wire, in VASP (25 atoms): 1,258 s on 32 vCPUs (AMD EPYC).", "RPBE single point of a bulk crystal, in VASP (1 atoms): 15 s on 16 vCPUs (AMD EPYC).", "PBEsol bands with spin–orbit coupling of a wire, in VASP (25 atoms): 8,782 s on 32 vCPUs (AMD EPYC)."]}